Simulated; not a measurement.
{"formula": "KReO4", "space_group": "I4_1/a", "property": "large polarons", "method": {"name": "r²SCAN, by Fröhlich's model and Feynman's solution of it, from the band masses, the Born charges and the vibrations at Γ", "program": "dft", "known_error": "In our tests on six simple semiconductors and halides, the electrons' coupling lay within 20% of the value that follows from measurements in five (listed by Devreese, arXiv:cond-mat/0004497) and was half of it in CuCl (whose measured phonon we took from memory), and holes, edges of d or f bands and compounds of Pb, Bi or Po weren't tested."}, "notes": ["Spin–orbit coupling is left out. Where an edge is made of the levels of Re, other than s levels, it can change that carrier's mass severalfold, and the other values change with the mass.", "Masses are in electron masses, at the polar phonons' energy from each band edge, and α is the Fröhlich coupling. The model leaves out short-range forces, which can trap a carrier whatever its α.", "The remaining notes are on the crystal's structure and ground state.", "The gap in r²SCAN is typically 20 to 30% too narrow, by our tests."], "caution": "Some of these results are doubtful; see the notes after them.", "structure": {"origin_choice": 2, "cell": {"a": 5.699, "c": 12.495}, "sites": [["K", "4a", 0, 0.25, 0.125], ["Re", "4b", 0, 0.25, 0.625], ["O", "16f", 0.1244, 0.0336, 0.7039]], "relaxed_in": "r²SCAN", "starting_structure": "a measured one from the Crystallography Open Database"}, "values": {"electron_frohlich_coupling": 6.9, "electron_polaron_binding_meV": null, "electron_polaron_mass_m_e": null, "hole_frohlich_coupling": 10.1, "hole_polaron_binding_meV": null, "hole_polaron_mass_m_e": null, "mean_longitudinal_polar_phonon_meV": 33}, "ground_state": {"method": "r²SCAN", "program": "dft", "energy_above_hull_meV_per_atom": 0, "magnetic_order": "none"}, "notes_on_the_results": {"notes": ["ε∞ is 2.64 and ε₀ is 5.10, and 1/ε∞ − 1/ε₀, as a mean over directions, is 0.182. The longitudinal polar modes that screen most lie between 19 and 120 meV. One mean stands for them only roughly.", "Electrons, at Γ: the conductivity mass is 2.9, and α uses ⟨√m⟩² = 3.1. Summed over the polar modes, α is 6.90, and with a mean phonon of 33 meV the length √(ħ/2mω) is 6.2 Å. The polaron is bound by 261 meV, and its mass is 59. The polaron's binding and mass count as no value, since so strongly coupled a carrier may well trap itself and hop, which a large polaron's model doesn't describe.", "Holes, at Γ: the conductivity mass is 5.9, and α uses ⟨√m⟩² = 6.3, over 2 bands. Summed over the polar modes, α is 10.06, and with a mean phonon of 33 meV the length √(ħ/2mω) is 4.3 Å. The polaron is bound by 443 meV, and its mass is 1000. The bands' mixing, which is left out, would make the polaron heavier. By direction and band, the masses run from about 2.2 to 15 or more, so one mass stands for them only roughly. The polaron's binding and mass count as no value, since so strongly coupled a carrier may well trap itself and hop, which a large polaron's model doesn't describe.", "The remaining notes are on the crystal's structure and ground state.", "An estimate puts this formula's other structure higher. It rests on a stored DFT result in the DFT code's r²SCAN+rVV10, shifted by a fit to the scale of the DFT code's r²SCAN. Only the shift depends on a structure that a learned potential relaxed."]}, "run_times": {"this_property": ["r²SCAN DFPT Γ-point phonons, permittivity and Born charges with their ground state (12 atoms, 4×4×4 k-mesh, further k-points of its own for the field's response): 17 s on 16 vCPUs (AMD EPYC).", "r²SCAN single point with band energies (12 atoms, 4×4×4 k-mesh, bands at 49 k-points): 11 s on 4 vCPUs (AMD EPYC).", "Together these used 5.3 vCPU-minutes."]}}